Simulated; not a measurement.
{"formula": "SrIrCu", "space_group": "Imma", "property": "electric field gradients and quadrupole couplings", "method": {"name": "r²SCAN", "program": "dft", "known_error": "These runs use the DFT code's usual PAW data, as the ground state did."}, "notes": ["The gradients are for atoms at rest. Vzz is the tensor's principal value of largest size. A coupling is the size of eQVzz/h, for the isotope's tabulated quadrupole moment Q (Stone, IAEA, INDC(NDS)-0833, 2021).", "Spin–orbit coupling is left out, which can move the gradients at and beside Ir. In our tests it moved some heavy elements' by next to nothing, and Bi's in Bi₂Se₃ by over half.", "The gradients are those of the magnetic state, whose order, uneven filling of the orbitals or slight distortion can give a site a gradient or an asymmetry that the structure's symmetry forbids. Where it makes a site's atoms differ, the largest is given. An NQR line leaves out the hyperfine field of that order, which would split it.", "The remaining notes are on the crystal's structure and ground state.", "The magnetic orders were compared without spin–orbit coupling, which is strong on Ir, and can change which is lowest."], "caution": "Some of these results are doubtful; see the notes after them.", "structure": {"cell": {"a": 5.354, "b": 5.456, "c": 7.651}, "sites": [["Sr", "4e", 0, 0.25, 0.6193], ["Ir", "4c", 0.25, 0.25, 0.25], ["Cu", "4a", 0, 0, 0]], "relaxed_in": "r²SCAN", "starting_structure": "a calculated one from the Alexandria database"}, "values": {"sites": {"Sr": {"Vzz_1e21_V_per_m2": -3.24, "asymmetry": 0.97, "isotope": "87Sr", "quadrupole_coupling_size_MHz": 23.9, "highest_NQR_line_MHz": 3.67}, "Ir": {"Vzz_1e21_V_per_m2": -18.5, "asymmetry": 0.02, "Vzz_axis": "at 28° to its shortest bond (to Ir)", "isotope": "191Ir", "quadrupole_coupling_size_MHz": 365, "highest_NQR_line_MHz": 182}, "Cu": {"Vzz_1e21_V_per_m2": -6.88, "asymmetry": 0.15, "isotope": "63Cu", "quadrupole_coupling_size_MHz": 36.6, "highest_NQR_line_MHz": 18.4}}}, "ground_state": {"method": "r²SCAN", "program": "dft", "energy_above_hull_meV_per_atom": 54, "magnetic_order": "ferromagnetic"}, "notes_on_the_results": {"notes": ["Among the atoms of Ir, Vzz lies along 2 different directions.", "By Löwdin's projections in the DFT code, Ir's d orbitals hold 8.15 electrons, and dxy + dx²−y² − (dxz + dyz)/2 − dz² is +0.32, with z along the axis of Vzz. These counts move charge from anions to cations, so they compare only between sites with like neighbours, and to about 0.03 electron. A positive imbalance makes Vzz more positive, but uneven p orbitals, which aren't counted, often outweigh it.", "The gradient at Ir is less sure than the known error says.", "At Sr and Cu, a coarser mesh of k-points may change the gradient by up to a quarter, or by 0.04 × 10²¹ V/m² where it is small.", "Where the asymmetry is near 1, Vzz's sign and axis say little.", "The remaining notes are on the crystal's structure and ground state.", "DFT often gives a metal weak moments that the real one lacks, so this one's may not be real."]}, "run_times": {"this_property": ["r²SCAN single point with electric field gradients (6 atoms, 15×15×15 k-mesh, spin-polarised): 90 s on 16 vCPUs (Intel Xeon).", "r²SCAN single point with electric field gradients on a coarser k-mesh as a check (6 atoms, 12×12×12 k-mesh, spin-polarised): 95 s on 4 vCPUs (Intel Xeon).", "r²SCAN single point (6 atoms, 10×10×10 k-mesh, spin-polarised): 34 s on 16 vCPUs (AMD EPYC).", "Together these used 39 vCPU-minutes."]}}